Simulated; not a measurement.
{"formula": "Pd2Pt2Cu3", "space_group": "C2/m", "property": "relaxed structure and formation energy", "method": {"name": "r²SCAN", "program": "dft", "known_error": "On alloys and other crystals with few anions or none in our tests, it missed measured formation enthalpies by 0.05 eV per atom and volumes by 1.5% on average. Its competing phases and elements may have used any of our builds. Put on one zero, their energies agreed within 0.13 meV per atom in nine of ten, but about one magnetic run in fifty ended in another state."}, "notes": ["A learned potential took the relaxation's first steps, and DFT finished it. No distortion of lower symmetry was looked for, except any that an order of spins or orbitals brings, so the crystal may be unstable against one.", "The values with spin–orbit coupling rest on a further run, with no atom moved. All the others leave it out.", "The hull is built from a list of measured and predicted phases of these elements, in the same method. Most of those were relaxed by a learned potential and then loosely by DFT, which in a few left the potential's cell as it was.", "In our tests the cohesive energies of 22 transition metals missed by 0.4 eV per atom on average, and a compound carries its elements' errors in proportion.", "The states at the Fermi level are averaged over about 0.1 eV.", "A label such as Cu1 counts that element's sites, in the structure's order.", "The formation energy is relative to fcc Pd (ferromagnetic in r²SCAN, unlike the real metal; the moments lower that metal by about 10 meV per Pd atom), fcc Pt and fcc Cu.", "Our list of phases has no other structure of this formula, so none was compared."], "values": {"formation_energy_eV_per_atom": -0.108, "energy_above_hull_meV_per_atom": 35, "cohesive_energy_eV_per_atom": 4.57, "band_gap_eV": 0.0, "states_at_fermi_level_per_eV_per_atom": 0.82, "unenhanced_sommerfeld_coefficient_mJ_per_K2_per_mol_of_atoms": 1.94, "density_g_per_cm3": 13.8, "volume_Å3_per_atom": 13.64, "magnetic_order": "none", "formation_energy_with_spin_orbit_eV_per_atom": -0.104, "band_gap_with_spin_orbit_eV": 0.0, "states_at_fermi_level_with_spin_orbit_per_eV_per_atom": 0.87, "dimensions_of_bonding": 3, "is_polar": false, "nearest_neighbours_Å": {"Pt–Cu": 2.56, "Pd–Cu": 2.63}, "neighbours": {"Pd": "4 Cu (1 at 2.63, 2 at 2.68 and 1 at 2.69 Å), 3 Pd (2 at 2.71 and 1 at 2.74 Å) and 5 Pt (3 at 2.72 and 2 at 2.80 Å) [cuboctahedron]", "Pt": "6 Cu (1 at 2.56, 2 at 2.59 and 3 at 2.67 Å), 5 Pd (3 at 2.72 and 2 at 2.80 Å) and 1 Pt at 2.86 Å [cuboctahedron]", "Cu1": "4 Pt at 2.59 Å, 6 Cu (2 at 2.60 and 4 at 2.74 Å) and 2 Pd at 2.63 Å [cuboctahedron]", "Cu2": "4 Pt (1 at 2.56 and 3 at 2.67 Å), 5 Cu (1 at 2.60, 2 at 2.61 and 2 at 2.74 Å) and 3 Pd (2 at 2.68 and 1 at 2.69 Å) [cuboctahedron]"}, "lowest_mixture_of_other_formulas": [{"formula": "PtCu", "space_group": "R-3m", "share_of_atoms": 0.429, "formation_energy_eV_per_atom": -0.184, "structure_is_from": "the Materials Project"}, {"formula": "PdCu", "space_group": "Pm-3m", "share_of_atoms": 0.286, "formation_energy_eV_per_atom": -0.124, "structure_is_from": "the Materials Project"}, {"formula": "Pd2PtCu", "space_group": "Cmmm", "share_of_atoms": 0.286, "formation_energy_eV_per_atom": -0.102, "structure_is_from": "Alexandria"}], "energy_above_that_mixture_meV_per_atom": 35}, "structure": {"cell": {"a": 8.516, "b": 3.84, "c": 5.888, "beta": 97.35}, "sites": [["Pd", "4i", 0.1449, 0, 0.4215], ["Pt", "4i", 0.4317, 0, 0.2656], ["Cu", "2a", 0, 0, 0], ["Cu", "4i", 0.2784, 0, 0.8613]], "relaxed_in": "r²SCAN", "before_relaxation": {"source": "a calculated one from the Alexandria database", "space_group": "C2/m", "cell": {"a": 8.6, "b": 3.887, "c": 5.96, "beta": 97.56}, "sites": [["Pd", "4i", 0.1447, 0, 0.422], ["Pt", "4i", 0.4316, 0, 0.2667], ["Cu", "2a", 0, 0, 0], ["Cu", "4i", 0.279, 0, 0.861]]}}, "notes_on_the_results": {"notes": ["No lower state came from starting with parallel or opposed spins."]}, "run_times": {"relaxation_and_ground_state": ["The learned potential PET-MAD, first guess at the structure, which DFT may not use (7 atoms): 11 s on 4 vCPUs (Intel Xeon).", "r²SCAN single point, 7 runs (7 atoms): from 16 s (384 k-points, light settings) to 43 s (360 k-points, spin-polarised, light settings) on 4 vCPUs, summing to 2.9 min.", "r²SCAN single point, 5 runs: from 9 s (7 atoms, 980 k-points) to 24 s (14 atoms, 180 k-points, spin-polarised, light settings) on 16 vCPUs (AMD EPYC), summing to 81 s.", "r²SCAN relaxation (7 atoms, 400 k-points, 5 steps): 11 s on 16 vCPUs (AMD EPYC).", "r²SCAN single point with band energies (7 atoms, 480 k-points, bands at 598 k-points): 18 s on 16 vCPUs (AMD EPYC).", "r²SCAN single point with density of states (7 atoms, 240 k-points, 1,920-point k-mesh for the density of states): 9 s on 16 vCPUs (AMD EPYC).", "r²SCAN+SOC single point with density of states (7 atoms, 240 k-points, 1,920-point k-mesh for the density of states): 39 s on 16 vCPUs (AMD EPYC).", "Together these used 54 vCPU-minutes."]}}